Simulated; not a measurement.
{"formula": "Ca3P4", "space_group": "Fdd2", "property": "lattice thermal conductivity", "of": {"temperature_K": 600}, "method": {"name": "the phonons' Boltzmann equation with three-phonon, four-phonon and isotope scattering, and wave-like tunnelling between branches, on forces from r²SCAN", "program": "The DFT code, phono3py 4.13 and FourPhonon 1.3, with our own scripts for the force constants", "known_error": "In our test of r²SCAN near 300 K on 7 crystals with such strongly damped phonons, it was typically a factor of 1.4 from the measured value, and mostly too low."}, "notes": ["The conductivity is a mean over directions, for the perfect lattice as it is at 0 K, whether or not that survives to this temperature.", "The force constants were fitted to the forces in 100 randomly displaced supercells, with Born charges found by perturbation theory with r²SCAN.", "The strongest bonds set the cubic forces' share, which says little of a loosely held atom.", "The carriers' medians are weighted by the heat that each mode carries, and that of the free path needn't be the product of the other two. These medians follow whichever modes still carry the heat, so more scattering can raise them.", "Branches are counted from the lowest at each wavevector.", "The phonons' mesh has 540 wavevectors, and a listed mode's share of the heat is that of all its equivalent wavevectors together. The modes nearest Γ also stand for the longer waves that the mesh misses, so their shares, and those of the lowest frequencies, depend on the mesh.", "Tunnelling between branches is in the conductivity, and is left out of the shares of the heat and of the medians.", "An element's sites are numbered in the order in which the structure lists them.", "Wavevectors q are in the reciprocal axes of the conventional cell."], "caution": "Some of these results are doubtful; see the notes after them.", "values": {"conductivity_W_per_m_K": 1.8, "conductivity_by_axis_W_per_m_K": {"a": 1.9, "b": 1.7, "c": 1.8}, "isotopically_pure_conductivity_W_per_m_K": 1.8, "conductivity_in_100_nm_grains_W_per_m_K": 1.5, "conductivity_by_axis_within_one_100_nm_grain_W_per_m_K": {"a": 1.5, "b": 1.5, "c": 1.5}, "frequency_below_which_heat_is_carried_in_100_nm_grains_cm-1": {"50%": 70, "90%": 144}, "percent_of_heat_by_the_lowest_three_branches_in_100_nm_grains": 76, "lattice_thermal_diffusivity_mm2_per_s": 1.0, "isochoric_heat_capacity_MJ_per_m3_K": 1.81, "heat_carriers": {"median_free_path_nm": 14, "median_speed_km_per_s": 3.4, "median_lifetime_ps": 3.9, "percent_of_heat_capacity_that_carries_half_the_heat": 0.79}, "frequency_below_which_heat_is_carried_cm-1": {"50%": 64, "90%": 130}, "percent_of_heat_by_frequency_cm-1": {"0 to 40": 23, "40 to 60": 24, "60 to 80": 19, "80 to 100": 15, "100 to 120": 7, "120 to 140": 4, "140 to 160": 2, "160 to 180": 2, "over 180": 5}, "percent_of_heat_by_branch": {"1": 26, "2": 26, "3": 28, "4": 4, "5": 3, "6": 2, "7 to 42": 11}, "modes_that_carry_the_most_heat": [{"branch": 3, "at": "q = (1/5, 0, 0)", "equivalent_wavevectors": 2, "frequency_cm-1": 30, "speed_km_per_s": 6.1, "lifetime_ps": 21, "percent_of_heat": 3.3}, {"branch": 3, "at": "q = (1/5, 1/3, 1/9)", "equivalent_wavevectors": 8, "frequency_cm-1": 65, "speed_km_per_s": 5.7, "lifetime_ps": 5.0, "percent_of_heat": 3.0}, {"branch": 3, "at": "q = (0, 1/3, 1/9)", "equivalent_wavevectors": 4, "frequency_cm-1": 59, "speed_km_per_s": 5.9, "lifetime_ps": 7.3, "percent_of_heat": 2.7}, {"branch": 2, "at": "q = (0, 0, 1/9)", "equivalent_wavevectors": 2, "frequency_cm-1": 25, "speed_km_per_s": 3.7, "lifetime_ps": 27, "percent_of_heat": 2.5}, {"branch": 1, "at": "q = (0, 1/3, 0)", "equivalent_wavevectors": 2, "frequency_cm-1": 25, "speed_km_per_s": 3.6, "lifetime_ps": 26, "percent_of_heat": 2.2}, {"branch": 1, "at": "q = (1/5, 1/3, 0)", "equivalent_wavevectors": 4, "frequency_cm-1": 30, "speed_km_per_s": 3.5, "lifetime_ps": 13, "percent_of_heat": 1.7}, {"branch": 3, "at": "q = (0, 1/3, 0)", "equivalent_wavevectors": 2, "frequency_cm-1": 41, "speed_km_per_s": 6.0, "lifetime_ps": 7.0, "percent_of_heat": 1.7}, {"branch": 1, "at": "q = (1/5, 0, 1/9)", "equivalent_wavevectors": 4, "frequency_cm-1": 31, "speed_km_per_s": 3.6, "lifetime_ps": 12, "percent_of_heat": 1.7}], "heat_capacity_weighted_anharmonic_linewidth_percent_of_frequency": 4.3, "that_linewidth_without_four_phonon_scattering_percent": 2.4, "cubic_forces_at_classical_thermal_displacements_percent_of_harmonic": 28, "four_phonon_percent_of_heat_carrying_phonons_scattering": 9, "tunnelling_percent_of_conductivity": 17}, "structure": {"cell": {"a": 13.7, "b": 16.463, "c": 5.55}, "sites": [["Ca", "8a", 0, 0, 0], ["Ca", "16b", 0, 0.168, 0.481], ["P", "16b", 0.0833, 0.4991, -0.0003], ["P", "16b", 0.088, 0.3283, 0.4908]], "relaxed_in": "r²SCAN", "starting_structure": "a guess, made by putting other elements into another crystal's structure, and relaxing or resizing it with learned potentials"}, "ground_state": {"method": "r²SCAN", "program": "dft", "energy_above_hull_meV_per_atom": 25, "magnetic_order": "none"}, "notes_on_the_results": {"notes": ["The conductivity would be 9% higher without four-phonon scattering, and 2% higher in the relaxation-time approximation.", "Our own correction for the longest sound waves, which phono3py's mesh samples poorly, gives 11% of the conductivity.", "The grains' walls are taken to scatter every phonon. The conductivity in grains includes 0.31 W/(m K) of tunnelling, which was calculated again with the walls' scattering added to the modes' widths. The values by axis within one grain include tunnelling.", "Tunnelling isn't calculated again for the mean values without four-phonon scattering and with one isotope of each element, but is held at 0.31 W/(m K).", "By the fitted force constants, the lowest optical mode at Γ is 107 cm⁻¹, moving the atoms mostly along c, with 53% of its kinetic energy on Ca (41% on Ca2 and 12% on Ca1) and 47% on P (27% on P2 and 21% on P1); and the lowest mode of the waves that double the cell, at the zone-boundary point q = (0, 1, 0), is 68 cm⁻¹, with 55% of its kinetic energy on P (31% on P1 and 24% on P2) and 45% on Ca (30% on Ca2 and 15% on Ca1). A mode can be low because its atoms are heavy, so these shares needn't show which atom is held most loosely.", "At 600 K its phonons are strongly damped. Heat then also shifts their frequencies, which is left out, and can change the value by a third or more.", "A separate calculation of its harmonic spectrum, by frozen waves, found no imaginary mode at its own wavevectors.", "The remaining notes are on the crystal's structure and ground state.", "At its size, the gap in r²SCAN is typically 20 to 40% too narrow, by our tests, and can be under half the real one."]}, "run_times": {"this_property": ["Drawing of randomly displaced supercells: 2 s on 4 vCPUs (AMD EPYC).", "r²SCAN single point, 102 runs: from 6 s (56 atoms, 6 k-points) to 24 s (42 atoms, 3×3×3 k-mesh) on 16 vCPUs (AMD EPYC), summing to 21 min.", "r²SCAN single point, 2 runs (42 atoms, 6 k-points): 20 to 22 s each on 4 vCPUs (AMD EPYC).", "r²SCAN DFPT permittivity and Born charges with their ground state (14 atoms, 81 k-points, further k-points of its own for the field's response): 51 s on 16 vCPUs (AMD EPYC).", "phono3py and FourPhonon, phonon Boltzmann transport with three-phonon scattering and randomly sampled four-phonon processes, after a fit of force constants to given forces (14 atoms, 540 three-phonon q-points): 3.2 min on 16 vCPUs (AMD EPYC).", "Together these used 6.8 vCPU-hours."]}}